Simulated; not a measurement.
{"formula": "C10H4Br2N4S4", "space_group": "P2_1/c", "property": "band gap", "method": {"name": "HSE06, without phonons or spin–orbit coupling, but for the values that name the coupling", "program": "dft", "known_error": ""}, "notes": ["Coordinates of k are in the reciprocal axes of the conventional cell."], "structure": {"cell": {"a": 11.271, "b": 6.08, "c": 10.937, "beta": 108.85}, "sites": [["C", "4e", 0.1168, 0.2408, 0.0097], ["C", "4e", 0.2046, 0.0795, 0.5164], ["C", "4e", 0.2771, 0.0412, 0.4388], ["C", "4e", 0.3393, 0.7449, 0.0826], ["C", "4e", 0.3552, 0.6453, 0.9768], ["H", "4e", 0.2744, 0.147, 0.3584], ["H", "4e", 0.4206, 0.7024, 0.9302], ["N", "4e", 0.0645, 0.2409, 0.1023], ["N", "4e", 0.1027, 0.1017, 0.9129], ["S", "4e", 0.0308, 0.6094, 0.3489], ["S", "4e", 0.2309, 0.615, 0.1375], ["Br", "4e", 0.4252, 0.508, 0.6695]], "relaxed_in": "r²SCAN+rVV10", "starting_structure": "a measured one from the Crystallography Open Database"}, "values": {"band_gap_eV": 1.92, "gap_type": "direct", "valence_top_at": "zone-boundary point k = (0.5, 0, 0)", "conduction_bottom_at": "zone-boundary point k = (0.5, 0, 0)", "least_direct_gap_eV": 1.92, "band_gap_with_spin_orbit_eV": 1.92}, "ground_state": {"method": "r²SCAN+rVV10", "program": "dft", "energy_above_hull_meV_per_atom": 381, "band_gap_eV": 1.4, "magnetic_order": "none"}, "notes_on_the_results": {"notes": ["The conduction bands are as low at Γ, to within 0.01 eV.", "Spin–orbit coupling doesn't change the gap in r²SCAN on this structure, and so is taken not to change HSE06's."]}, "run_times": {"this_property": ["HSE06 single point with band energies (48 atoms, 18 k-points, bands at 6 k-points): 50 s on 32 vCPUs (AMD EPYC).", "r²SCAN single point, 2 runs (48 atoms): 6 s (18 k-points) and 9 s (54 k-points) on 16 vCPUs (AMD EPYC).", "r²SCAN single point with band energies, 2 runs (48 atoms, 18 k-points): 6 s (bands at 11 k-points) and 12 s (bands at 47 k-points) on 16 vCPUs (AMD EPYC).", "r²SCAN+SOC single point with band energies (48 atoms, 18 k-points, with a search for the band edges over many further k-points): 26 s on 16 vCPUs (AMD EPYC).", "Together these used 42 vCPU-minutes.", "Of these, the runs added for a study of the band edges with spin–orbit coupling (methods run: r²SCAN, r²SCAN+SOC) used 16 vCPU-minutes.", "A calculation may also rest on runs that weren't added for it."]}}